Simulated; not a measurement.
{"series": "Binding of C₃H₂O₄²⁻, to give Hg(II) with n × malonate, at a net charge of +2 − 2n", "what_changes": "the number of ligands, n", "about": "These values are gathered from the members' own records, and the series may have further members that aren't given here. A pair of members is compared in the methods that have both. The methods disagree on it if two put it in opposite orders, each by more than any stated margin, and it's otherwise too close to tell if one is within that margin. Signs are counted likewise. A percentage is null where the mean size is within the margin. Agreement between methods doesn't show that they're right.", "quantities": [{"quantity": "log₁₀ K of binding, with 12 outer waters", "methods_and_checks": ["Single points in def2-TZVPD and SMD water, with any CCSD(T) in a local approximation (DLPNO) and near its basis limit, on B3LYP-D4's structures and vibrations of the lowest forms that a learned potential proposed, at 25 °C. Any CCSD(T) has ωB97M-V's outer waters. All methods share their arrangements, which scatter by about 6 kJ/mol a solute, so small differences between members may be chance. Against 553 binding constants that were measured, or follow from measured constants, ωB97M-V's values with 12 outer waters were 2.5 powers of ten off on average (50% of their mean size), with a mean error of +1.8. The other methods' average misses were: PBE0-D3(BJ) 3.3, r²SCAN-D4 2.9, CCSD(T) 2.5 (on 131). Between like-charged cases that differ only in the ion or the ligand, the 2741 changes were off by 67% of their measured mean size, and 92% of the 1754 of a power of ten or more had the right sign. Within one oxidation state, the 2708 changes were off by 67% of their measured mean size, and 92% of the 1736 of a power of ten or more had the right sign. The check of ωB97M-V, whose marks were 2 powers of ten, 50% and 85%, was missed."], "members": [{"member": "n = 1", "note": "[Hg(H₂O)₆]²⁺ + C₃H₂O₄²⁻ ⇌ [Hg(C₃H₃O₄)(OH)(H₂O)₂] + 3 H₂O.", "ωB97M-V": 2.2, "PBE0-D3(BJ)": 6.2, "r²SCAN-D4": 4.9, "CCSD(T)": 8.8}, {"member": "n = 2", "note": "[Hg(C₃H₃O₄)(OH)(H₂O)₂] + C₃H₂O₄²⁻ ⇌ [Hg(C₃H₂O₄)₂(H₂O)₂]²⁻ + H₂O.", "ωB97M-V": 2.6, "PBE0-D3(BJ)": 0.8, "r²SCAN-D4": 0.7}], "agreement": {"margin": 0.5, "all methods": {"on_each_member's_sign": {"agree": 2, "disagree": 0}, "on_each_pair's_order": {"agree": 0, "disagree": 0, "too_close_to_tell": 1}}, "PBE0-D3(BJ) against ωB97M-V": {"on_each_member's_sign": {"agree": 2, "disagree": 0}, "on_each_pair's_order": {"agree": 0, "disagree": 0, "too_close_to_tell": 1}, "mean_difference": 1.1, "mean_absolute_difference_as_percent_of_the_mean_size": 120.8, "mean_absolute_difference_in_changes_between_members_as_percent_of_their_mean_size": null}, "r²SCAN-D4 against ωB97M-V": {"on_each_member's_sign": {"agree": 2, "disagree": 0}, "on_each_pair's_order": {"agree": 0, "disagree": 0, "too_close_to_tell": 1}, "mean_difference": 0.4, "mean_absolute_difference_as_percent_of_the_mean_size": 95.8, "mean_absolute_difference_in_changes_between_members_as_percent_of_their_mean_size": null}}}, {"quantity": "log₁₀ K of binding, with no outer waters", "methods_and_checks": ["Single points in def2-TZVPD and SMD water, with any CCSD(T) in a local approximation (DLPNO) and near its basis limit, on B3LYP-D4's structures and vibrations of the lowest forms that a learned potential proposed, at 25 °C. Each species' form was chosen by ωB97M-V, allowing for outer waters, and so needn't be its lowest without them, or in another method. Against 553 binding constants that were measured, or follow from measured constants, ωB97M-V's values with no outer waters were 9.3 powers of ten off on average (185% of their mean size), with a mean error of +9.3. The other methods' average misses were: PBE0-D3(BJ) 10.0, r²SCAN-D4 10.1, LC-ωPBE-D3(BJ) 10.4, CCSD(T) 9.1 (on 188). Between like-charged cases that differ only in the ion or the ligand, the 2741 changes were off by 121% of their measured mean size, and 93% of the 1754 of a power of ten or more had the right sign. Within one oxidation state, the 2708 changes were off by 120% of their measured mean size, and 93% of the 1736 of a power of ten or more had the right sign. The check of ωB97M-V, whose marks were 2 powers of ten, 50% and 85%, was missed."], "members": [{"member": "n = 1", "note": "[Hg(H₂O)₆]²⁺ + C₃H₂O₄²⁻ ⇌ [Hg(C₃H₃O₄)(OH)(H₂O)₂] + 3 H₂O.", "ωB97M-V": 16.5, "PBE0-D3(BJ)": 19.2, "r²SCAN-D4": 19.0, "LC-ωPBE-D3(BJ)": 18.3, "CCSD(T)": 23.1}, {"member": "n = 2", "note": "[Hg(C₃H₃O₄)(OH)(H₂O)₂] + C₃H₂O₄²⁻ ⇌ [Hg(C₃H₂O₄)₂(H₂O)]²⁻ + 2 H₂O.", "ωB97M-V": 8.1, "PBE0-D3(BJ)": 7.7, "r²SCAN-D4": 8.4, "LC-ωPBE-D3(BJ)": 8.2, "CCSD(T)": 7.2}], "agreement": {"margin": 0.5, "all methods": {"on_each_member's_sign": {"agree": 2, "disagree": 0}, "on_each_pair's_order": {"agree": 1, "disagree": 0}}, "PBE0-D3(BJ) against ωB97M-V": {"on_each_member's_sign": {"agree": 2, "disagree": 0}, "on_each_pair's_order": {"agree": 1, "disagree": 0}, "mean_difference": 1.15, "mean_absolute_difference_as_percent_of_the_mean_size": 12.6, "mean_absolute_difference_in_changes_between_members_as_percent_of_their_mean_size": 36.9}, "r²SCAN-D4 against ωB97M-V": {"on_each_member's_sign": {"agree": 2, "disagree": 0}, "on_each_pair's_order": {"agree": 1, "disagree": 0}, "mean_difference": 1.4, "mean_absolute_difference_as_percent_of_the_mean_size": 11.4, "mean_absolute_difference_in_changes_between_members_as_percent_of_their_mean_size": 26.2}, "LC-ωPBE-D3(BJ) against ωB97M-V": {"on_each_member's_sign": {"agree": 2, "disagree": 0}, "on_each_pair's_order": {"agree": 1, "disagree": 0}, "mean_difference": 0.95, "mean_absolute_difference_as_percent_of_the_mean_size": 7.7, "mean_absolute_difference_in_changes_between_members_as_percent_of_their_mean_size": 20.2}, "CCSD(T) against ωB97M-V": {"on_each_member's_sign": {"agree": 2, "disagree": 0}, "on_each_pair's_order": {"agree": 1, "disagree": 0}, "mean_difference": 2.85, "mean_absolute_difference_as_percent_of_the_mean_size": 30.5, "mean_absolute_difference_in_changes_between_members_as_percent_of_their_mean_size": 89.3}}}, {"quantity": "the product's shortest bond from the centre to that ligand, in Å", "methods_and_checks": ["B3LYP-D4 in C-PCM water, with no outer waters. Each species' form was chosen by ωB97M-V, allowing for outer waters, and so needn't be its lowest without them, or in another method."], "members": [{"member": "n = 1", "note": "In [Hg(C₃H₃O₄)(OH)(H₂O)₂].", "B3LYP-D4": 2.074}, {"member": "n = 2", "note": "In [Hg(C₃H₂O₄)₂(H₂O)]²⁻.", "B3LYP-D4": 2.11}]}]}